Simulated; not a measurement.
{"formula": "C19H24Cl2N2O9", "space_group": "P1", "property": "relaxed structure and formation energy", "method": {"name": "r²SCAN+rVV10", "program": "dft", "known_error": "On molecular and organic crystals with hydrogen in our tests, none with a Hubbard U, it put 14 formation energies 0.1 eV per atom below their measured enthalpies, and made volumes 5% too small, on average. Its competing phases and elements may have used any of our builds. Put on one zero, their energies agreed within 0.13 meV per atom in nine of ten, but about one magnetic run in fifty ended in another state."}, "notes": ["The hull is built from a list of measured and predicted phases of these elements, in the same method. Most of those were relaxed by a learned potential and then loosely by DFT, which in a few left the potential's cell as it was.", "The formation energy leaves out zero-point energy, which matters with so much hydrogen, and in our tests those of compounds rich in N–H bonds lay 0.06 to 0.19 eV per atom below their measured enthalpies.", "The cohesive energy is relative to free atoms, and not to free molecules.", "An organic compound can lie far above the hull and still keep, since its bonds change only over high barriers.", "The groups are judged by their atoms' distances, and leave out bonds to metals.", "A label such as C1 counts that element's sites, in the structure's order.", "The formation energy is relative to graphite, H₂ molecules, O₂ molecules, N₂ molecules and Cl₂ molecules.", "Our list of phases has no other structure of this formula, so none was compared.", "In a crystal of molecules, the gap in r²SCAN+rVV10 was typically 35 to 45% narrower than by G₀W₀ in our tests."], "structure": {"cell": {"a": 6.326, "b": 7.658, "c": 11.16, "alpha": 88.3, "beta": 76.46, "gamma": 83.81}, "sites": [["C", "1a", 0, 0, 0], ["C", "1a", -0.0044, 0.1447, 0.9224], ["C", "1a", 0.0781, 0.0919, 0.4878], ["C", "1a", 0.2319, 0.9988, 0.4057], ["C", "1a", 0.3636, 0.6786, 0.3595], ["C", "1a", 0.3694, 0.8409, 0.4375], ["C", "1a", 0.4469, 0.7851, 0.8259], ["C", "1a", 0.446, 0.9384, 0.7531], ["C", "1a", 0.581, 0.7599, 0.9066], ["C", "1a", 0.5825, 0.0641, 0.7591], ["C", "1a", 0.611, 0.8739, 0.4214], ["C", "1a", 0.6658, 0.7793, 0.2034], ["C", "1a", 0.7132, 0.9183, 0.2871], ["C", "1a", 0.7227, 0.8861, 0.9169], ["C", "1a", 0.7225, 0.0373, 0.84], ["C", "1a", 0.7375, 0.5602, 0.3665], ["C", "1a", 0.7351, 0.7062, 0.4583], ["C", "1a", 0.8567, 0.7245, 0.0933], ["C", "1a", 0.863, 0.872, 0.9996], ["H", "1a", -0.0116, 0.2099, 0.4617], ["H", "1a", 0.038, 0.0533, 0.5842], ["H", "1a", 0.112, 0.9898, 0.0601], ["H", "1a", 0.0967, 0.2505, 0.9202], ["H", "1a", 0.1455, 0.6013, 0.083], ["H", "1a", 0.2652, 0.0402, 0.3096], ["H", "1a", 0.2572, 0.7044, 0.2955], ["H", "1a", 0.3133, 0.5663, 0.4173], ["H", "1a", 0.3058, 0.8068, 0.5338], ["H", "1a", 0.34, 0.6864, 0.8191], ["H", "1a", 0.3351, 0.9574, 0.692], ["H", "1a", 0.5251, 0.8272, 0.166], ["H", "1a", 0.58, 0.6403, 0.9608], ["H", "1a", 0.5829, 0.5226, 0.2261], ["H", "1a", 0.5822, 0.1835, 0.7042], ["H", "1a", 0.6209, 0.982, 0.4809], ["H", "1a", 0.6485, 0.0477, 0.2605], ["H", "1a", 0.6583, 0.6666, 0.5517], ["H", "1a", 0.6717, 0.4431, 0.412], ["H", "1a", 0.8249, 0.6045, 0.0528], ["H", "1a", 0.8594, 0.2689, 0.7904], ["H", "1a", 0.8892, 0.919, 0.2758], ["H", "1a", 0.8985, 0.5238, 0.3077], ["H", "1a", 0.9016, 0.7305, 0.4586], ["O", "1a", 0.0064, 0.7233, 0.6738], ["O", "1a", 0.0538, 0.6955, 0.1328], ["O", "1a", 0.0437, 0.5206, 0.8342], ["O", "1a", 0.2583, 0.3579, 0.2326], ["O", "1a", 0.2685, 0.4742, 0.6333], ["O", "1a", 0.3137, 0.4037, 0.0166], ["O", "1a", 0.4064, 0.1224, 0.0943], ["O", "1a", 0.6169, 0.3553, 0.1088], ["O", "1a", 0.8897, 0.439, 0.6733], ["N", "1a", 0.5893, 0.6244, 0.2832], ["N", "1a", 0.8601, 0.1602, 0.8473], ["Cl", "1a", 0.0538, 0.5406, 0.7031], ["Cl", "1a", 0.3967, 0.3083, 0.1138]], "relaxed_in": "r²SCAN+rVV10", "before_relaxation": {"source": "a measured one from the Crystallography Open Database", "space_group": "P1", "cell": {"a": 6.544, "b": 7.819, "c": 11.308, "alpha": 88.67, "beta": 77.03, "gamma": 83.85}, "sites": [["C", "1a", 0, 0, 0], ["C", "1a", 0.0029, 0.1392, 0.9249], ["C", "1a", 0.1039, 0.0746, 0.4833], ["C", "1a", 0.2538, 0.9987, 0.4048], ["C", "1a", 0.3819, 0.6888, 0.3505], ["C", "1a", 0.3921, 0.8405, 0.4305], ["C", "1a", 0.4631, 0.8084, 0.8218], ["C", "1a", 0.4693, 0.9558, 0.7523], ["C", "1a", 0.5906, 0.7769, 0.9021], ["C", "1a", 0.604, 0.0745, 0.7598], ["C", "1a", 0.6243, 0.8712, 0.4143], ["C", "1a", 0.6727, 0.7849, 0.1979], ["C", "1a", 0.7192, 0.9176, 0.2827], ["C", "1a", 0.7316, 0.8967, 0.9157], ["C", "1a", 0.7366, 0.0445, 0.8399], ["C", "1a", 0.7392, 0.5653, 0.3556], ["C", "1a", 0.7436, 0.7056, 0.4467], ["C", "1a", 0.8557, 0.7313, 0.0885], ["C", "1a", 0.8663, 0.8766, 0.9984], ["H", "1a", 0.0248, 0.1714, 0.4616], ["H", "1a", 0.0732, 0.0335, 0.5624], ["H", "1a", 0.0902, 0.9885, 0.0532], ["H", "1a", 0.0961, 0.2205, 0.9267], ["H", "1a", 0.1385, 0.6283, 0.0936], ["H", "1a", 0.2805, 0.043, 0.3264], ["H", "1a", 0.2852, 0.7216, 0.2982], ["H", "1a", 0.3299, 0.5937, 0.4009], ["H", "1a", 0.34, 0.8074, 0.5151], ["H", "1a", 0.3705, 0.7292, 0.814], ["H", "1a", 0.3796, 0.9747, 0.6991], ["H", "1a", 0.5542, 0.8367, 0.1649], ["H", "1a", 0.5849, 0.6765, 0.9479], ["H", "1a", 0.5935, 0.5493, 0.2286], ["H", "1a", 0.6071, 0.1734, 0.7123], ["H", "1a", 0.6363, 0.964, 0.4683], ["H", "1a", 0.6589, 0.0312, 0.2643], ["H", "1a", 0.6789, 0.6698, 0.528], ["H", "1a", 0.6871, 0.464, 0.3981], ["H", "1a", 0.828, 0.6266, 0.0513], ["H", "1a", 0.8645, 0.2523, 0.8096], ["H", "1a", 0.8704, 0.9194, 0.2712], ["H", "1a", 0.8803, 0.5332, 0.3077], ["H", "1a", 0.8884, 0.7244, 0.445], ["O", "1a", 0.0347, 0.708, 0.673], ["O", "1a", 0.0464, 0.7005, 0.1297], ["O", "1a", 0.0726, 0.5193, 0.8265], ["O", "1a", 0.2729, 0.3643, 0.225], ["O", "1a", 0.2763, 0.47, 0.6326], ["O", "1a", 0.3224, 0.4073, 0.0175], ["O", "1a", 0.4091, 0.1354, 0.0904], ["O", "1a", 0.6065, 0.357, 0.1068], ["O", "1a", 0.9134, 0.4353, 0.6777], ["N", "1a", 0.5972, 0.634, 0.2747], ["N", "1a", 0.8744, 0.1593, 0.85], ["Cl", "1a", 0.0786, 0.5309, 0.6988], ["Cl", "1a", 0.3965, 0.3128, 0.1106]]}}, "values": {"formation_energy_eV_per_atom": -0.143, "energy_above_hull_meV_per_atom": 503, "cohesive_energy_eV_per_atom": 4.44, "band_gap_eV": 3.01, "gap_is_direct": false, "least_direct_gap_eV": 3.13, "density_g_per_cm3": 1.57, "volume_Å3_per_atom": 9.33, "magnetic_order": "none", "covalent_groups_of_non_metals_per_formula_unit": {"C19H24N2O": 1, "ClO4": 2}, "dimensions_of_bonding": 0, "is_polar": true, "nearest_neighbours_Å": {"H–O": 0.97, "H–N": 1.03, "C–H": 1.08, "C–C": 1.33, "C–N": 1.33, "O–Cl": 1.44}, "neighbours": {"C1, C7, C8, C9 and C10": "1 H at 1.08 to 1.09 Å and 2 C at 1.37 to 1.41 Å (C–C–C 119 to 121°)", "C2": "1 H at 1.08 Å, 1 N at 1.33 Å and 1 C at 1.39 Å (N–C–C 120°)", "C3": "2 H at 1.08 and 1.09 Å (117° apart) and 1 C at 1.33 Å", "C4": "1 H at 1.09 Å and 2 C at 1.33 and 1.50 Å (C–C–C 124°)", "C5 and C16": "2 H at 1.09 Å (109° apart), 1 N at 1.50 to 1.51 Å and 1 C at 1.54 to 1.55 Å (N–C–C 109°)", "C6 and C11": "1 H at 1.09 Å and 3 C at 1.50 to 1.55 Å", "C12": "1 H at 1.09 Å, 1 N at 1.51 Å and 2 C at 1.53 and 1.54 Å", "C13 and C17": "2 H at 1.09 Å (107 to 108° apart) and 2 C at 1.53 to 1.54 Å (C–C–C 109°)", "C14 and C19": "3 C at 1.38 to 1.51 Å", "C15": "1 N at 1.37 Å and 2 C at 1.40 and 1.42 Å", "C18": "1 H at 1.09 Å, 1 O at 1.41 Å and 2 C at 1.51 and 1.54 Å", "H1, H2, H3, H4, H6, H7, H8, H9, H10, H11, H12, H13, H15, H16, H17, H18, H19, H20, H22, H23 and H24": "1 C at 1.08 to 1.09 Å", "H5": "1 O at 0.97 Å, facing 1 O at 1.82 Å (O–H···O 169°)", "H14 and H21": "1 N at 1.03 Å, facing 1 O at 1.81 to 1.82 Å (N–H···O 170 to 171°)", "O1, O3, O4, O5, O6, O7, O8 and O9": "1 Cl at 1.44 to 1.46 Å", "O2": "1 H at 0.97 Å and 1 C at 1.41 Å", "N1": "1 H at 1.03 Å and 3 C (1 at 1.50 and 2 at 1.51 Å)", "N2": "1 H at 1.03 Å and 2 C at 1.33 and 1.37 Å (C–N–C 123°)", "Cl1 and Cl2": "4 O at 1.44 to 1.46 Å"}, "lowest_mixture_of_other_formulas": [{"formula": "H2O", "space_group": "R-3", "share_of_atoms": 0.429, "formation_energy_eV_per_atom": -1.067, "structure_is_from": "the Materials Project"}, {"formula": "C", "share_of_atoms": 0.33}, {"formula": "NH4Cl", "space_group": "P-43m", "share_of_atoms": 0.214, "formation_energy_eV_per_atom": -0.706, "structure_is_from": "the Materials Project"}, {"formula": "CO2", "space_group": "Pa-3", "share_of_atoms": 0.027, "formation_energy_eV_per_atom": -1.384, "structure_is_from": "the Materials Project"}], "energy_above_that_mixture_meV_per_atom": 503}, "measured": ["Measured at 292 K: a = 6.544 Å, b = 7.819 Å, c = 11.308 Å, α = 88.67°, β = 77.03° and γ = 83.85° (Acta Crystallographica E, 2006; COD 2209584). The relaxed volume is 6.8% smaller. In the measured cell, the relaxed fractional coordinates put every atom but H within 0.18 Å of its measured place, and every H within 0.36 Å. A measured place of H is often rough, above all where it was found with X-rays, which hardly see H and put it too near the atom that it is bonded to. One Cl atom's 4 nearest O in the measured crystal lie at a mean of 1.42 Å, and in the relaxed one the same atoms lie at a mean of 1.45 Å. Either the calculation or the measurement may be at fault, since published coordinates are often much less sure than the cell."], "notes_on_the_results": {"notes": ["DFT reaches this structure both by itself and after a learned potential has taken the relaxation's first steps. No distortion of lower symmetry was looked for, except any that an order of spins or orbitals brings, so the crystal may be unstable against one.", "Its volume ends 7% smaller than in the measured structure from which it began. The calculation leaves out thermal and zero-point expansion.", "The strongest bonds, judged by their lengths, form separate C₁₉H₂₄ON₂ and ClO₄ groups, and the shortest contact between those is H–O at 1.81 Å. Between atoms other than H it is O–O at 2.79 Å.", "No moments survive from a start with parallel spins.", "The band gap is indirect, from the zone-boundary point k = (0.5, 0, 0.5) to the zone-boundary point k = (0, 0.5, 0.5). The least direct gap lies at the zone-boundary point k = (0, 0, 0.5). Here k is in the reciprocal axes of the conventional cell."]}, "run_times": {"relaxation_and_ground_state": ["The learned potential PET-MAD, first guess at the structure, which DFT may not use (56 atoms): 45 s on 4 vCPUs (AMD EPYC).", "r²SCAN+rVV10 single point, 2 runs (56 atoms, 18 k-points, spin-polarised): 18 to 22 s each on 16 vCPUs (AMD EPYC).", "r²SCAN+rVV10 relaxation, 4 runs (56 atoms): from 25 s (12 k-points, 11 steps) to 42 s (18 k-points, 13 steps) on 16 vCPUs, summing to 2.2 min.", "r²SCAN+rVV10 single point with band energies, 2 runs (56 atoms, 24 k-points): 46 s (bands at 78 k-points) and 61 s (bands at 105 k-points) on 16 vCPUs (AMD EPYC).", "Together these used 78 vCPU-minutes."]}}